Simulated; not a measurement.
{"formula": "TbBi2O4Br", "space_group": "P4/mmm", "property": "lattice thermal conductivity", "of": {"temperature_K": 300}, "method": {"name": "the phonons' Boltzmann equation with three-phonon, four-phonon and isotope scattering, and wave-like tunnelling between branches, on forces from r²SCAN", "program": "Our DFT code, phono3py 4.13 and FourPhonon 1.3, with our own scripts for the force constants", "known_error": "In our test of r²SCAN near 300 K on 44 crystals that are bonded in three dimensions, it lay typically 13% above single crystals' measured values and 50% above polycrystals', and one in ten was off by a factor of 2."}, "notes": ["The conductivity is a mean over directions, for the perfect lattice as it is at 0 K, whether or not that survives to this temperature.", "The force constants were fitted to the forces in 90 randomly displaced supercells, with Born charges found by perturbation theory in our DFT code with r²SCAN.", "The strongest bonds set the cubic forces' share, which says little of a loosely held atom.", "The carriers' medians are weighted by the heat that each mode carries, and that of the free path needn't be the product of the other two. These medians follow whichever modes still carry the heat, so more scattering can raise them.", "The carriers' speed along a direction is only its part that way, and the figures that name no direction are of the mean.", "Branches are counted from the lowest at each wavevector.", "The phonons' mesh has 1,125 wavevectors, and a listed mode's share of the heat is that of all its equivalent wavevectors together. The modes nearest Γ also stand for the longer waves that the mesh misses, so their shares, and those of the lowest frequencies, depend on the mesh.", "Tunnelling between branches is in the conductivity, and is left out of the shares of the heat and of the medians.", "The 4f levels of Tb, which scatter phonons and hold heat in a real crystal, are left out.", "Wavevectors q are in the reciprocal axes of the conventional cell.", "The vibrations are calculated without spin–orbit coupling, which can shift them with such heavy atoms.", "Our tests of these vibrations against measurement had no crystal with a partly filled 4f shell in the core.", "The remaining notes are on the crystal's structure and ground state.", "Tb is calculated as trivalent, with its 4f electrons held in the core, so their moment and levels are left out. Its PAW file is pslibrary's, regenerated with an added f projector that was set by agreement with VASP.", "Tb's filled 4f level can really lie above the anions' bands, and narrow the gap greatly.", "The gap in r²SCAN is typically 20 to 30% too narrow, by our tests.", "With spin–orbit coupling a gap in r²SCAN is usually too narrow, so it needn't be nearer the real one than the gap without.", "The ground state's values with spin–orbit coupling are our DFT code's without it, plus the changes that VASP finds in r²SCAN, since our DFT code can't add it with our PAW files that hold 4f electrons in the core."], "caution": "Some of these results are doubtful; see the notes after them.", "values": {"conductivity_W_per_m_K": 7.1, "conductivity_by_axis_W_per_m_K": {"a": 9.9, "b": 9.9, "c": 1.5}, "isotopically_pure_conductivity_W_per_m_K": 7.1, "conductivity_in_100_nm_grains_W_per_m_K": 4.9, "conductivity_by_axis_within_one_100_nm_grain_W_per_m_K": {"a": 7.0, "b": 7.0, "c": 0.84}, "frequency_below_which_heat_is_carried_in_100_nm_grains_cm-1": {"50%": 70, "90%": 317}, "percent_of_heat_by_the_lowest_three_branches_in_100_nm_grains": 55, "lattice_thermal_diffusivity_mm2_per_s": 3.5, "isochoric_heat_capacity_MJ_per_m3_K": 2.03, "heat_carriers": {"median_free_path_nm": 40, "median_speed_km_per_s": 2.1, "median_lifetime_ps": 19, "percent_of_heat_capacity_that_carries_half_the_heat": 2.3}, "heat_carriers_along_the_best_direction": {"median_speed_km_per_s": 1.9, "median_lifetime_ps": 17, "percent_of_heat_capacity_that_carries_half_the_heat": 1.5}, "heat_carriers_along_the_worst_direction": {"median_speed_km_per_s": 1.5, "median_lifetime_ps": 46, "percent_of_heat_capacity_that_carries_half_the_heat": 0.13}, "frequency_below_which_heat_is_carried_cm-1": {"50%": 57, "90%": 280}, "percent_of_heat_by_frequency_cm-1": {"0 to 50": 47, "50 to 100": 33, "100 to 150": 7, "150 to 200": 1, "200 to 250": 0, "250 to 300": 3, "300 to 350": 5, "over 350": 4}, "percent_of_heat_by_branch": {"1": 19, "2": 28, "3": 20, "4": 4, "5": 3, "6": 3, "7 to 24": 22}, "modes_that_carry_the_most_heat": [{"branch": 2, "at": "q = (1/15, 0, 0)", "equivalent_wavevectors": 4, "frequency_cm-1": 18, "speed_km_per_s": 3.0, "lifetime_ps": 120, "percent_of_heat": 2.8}, {"branch": 3, "at": "q = (1/15, 0, 0)", "equivalent_wavevectors": 4, "frequency_cm-1": 25, "speed_km_per_s": 4.4, "lifetime_ps": 56, "percent_of_heat": 2.7}, {"branch": 1, "at": "q = (1/15, 0, 1/5)", "equivalent_wavevectors": 8, "frequency_cm-1": 20, "speed_km_per_s": 2.0, "lifetime_ps": 100, "percent_of_heat": 2.1}, {"branch": 3, "at": "q = (1/15, 1/15, 1/5)", "equivalent_wavevectors": 8, "frequency_cm-1": 42, "speed_km_per_s": 4.0, "lifetime_ps": 29, "percent_of_heat": 2.1}, {"branch": 3, "at": "q = (1/15, 1/15, 0)", "equivalent_wavevectors": 4, "frequency_cm-1": 39, "speed_km_per_s": 4.5, "lifetime_ps": 40, "percent_of_heat": 1.8}, {"branch": 2, "at": "q = (2/15, 1/15, 1/5)", "equivalent_wavevectors": 16, "frequency_cm-1": 33, "speed_km_per_s": 2.5, "lifetime_ps": 38, "percent_of_heat": 1.8}, {"branch": 3, "at": "q = (1/15, 0, 1/5)", "equivalent_wavevectors": 8, "frequency_cm-1": 30, "speed_km_per_s": 3.3, "lifetime_ps": 31, "percent_of_heat": 1.8}, {"branch": 3, "at": "q = (2/15, 1/15, 1/5)", "equivalent_wavevectors": 16, "frequency_cm-1": 58, "speed_km_per_s": 3.5, "lifetime_ps": 17, "percent_of_heat": 1.5}], "heat_capacity_weighted_anharmonic_linewidth_percent_of_frequency": 2.7, "cubic_forces_at_classical_thermal_displacements_percent_of_harmonic": 15, "four_phonon_percent_of_heat_carrying_phonons_scattering": 11, "tunnelling_percent_of_conductivity": 3}, "structure": {"cell": {"a": 3.886, "c": 9.265}, "sites": [["Tb", "1a", 0, 0, 0], ["Bi", "2h", 0.5, 0.5, 0.2683], ["O", "4i", 0, 0.5, 0.1497], ["Br", "1b", 0, 0, 0.5]], "relaxed_in": "r²SCAN", "starting_structure": "a measured one from the Crystallography Open Database"}, "ground_state": {"method": "r²SCAN", "program": "our DFT code", "energy_above_hull_meV_per_atom": 0, "magnetic_order_without_4f_moments": "none"}, "notes_on_the_results": {"notes": ["The conductivity would be 18% higher without four-phonon scattering, and unchanged in the relaxation-time approximation.", "Our own correction for the longest sound waves, which phono3py's mesh samples poorly, gives 7% of the conductivity.", "The grains' walls are taken to scatter every phonon. The conductivity in grains includes 0.22 W/(m K) of tunnelling, which was calculated again with the walls' scattering added to the modes' widths. The values by axis within one grain include tunnelling.", "Tunnelling isn't calculated again for the mean values without four-phonon scattering and with one isotope of each element, but is held at 0.22 W/(m K).", "By the fitted force constants, the lowest optical mode at Γ is 59 cm⁻¹, moving the atoms mostly perpendicular to c, with 96% of its kinetic energy on Bi; and the lowest mode of the waves that double the cell, at Z, is 23 cm⁻¹, moving the atoms mostly perpendicular to c, with 68% of its kinetic energy on Bi and 24% on Tb. Under 40 cm⁻¹ the fit can be off by tens of cm⁻¹, and can hide a weak instability. A mode can be low because its atoms are heavy, so these shares needn't show which atom is held most loosely.", "A separate calculation of its harmonic spectrum, by frozen waves, found no imaginary mode at its own wavevectors.", "The remaining notes are on the crystal's structure and ground state.", "The ground state's band edges weren't searched for again with spin–orbit coupling, so its gap with that may be too wide."]}, "run_times": {"this_property": ["Drawing of randomly displaced supercells: 2 s on 4 vCPUs (AMD EPYC).", "Our DFT code, r²SCAN single point, 64 runs: from 11 s (24 atoms, 12 k-points) to 33 s (40 atoms, 2×2×2 k-mesh) on 4 vCPUs (AMD EPYC), summing to 25 min.", "Our DFT code, r²SCAN single point, 30 runs: from 8 s (40 atoms, 10 k-points) to 22 s (40 atoms, 3×3×3 k-mesh) on 16 vCPUs (AMD EPYC), summing to 6.2 min.", "Our DFT code, r²SCAN DFPT permittivity and Born charges with their ground state (8 atoms, 100 k-points, 400-point k-mesh for the field's response in a reduced basis, 1,176-point k-mesh for the sum of the electric susceptibility): 2.1 min on 4 vCPUs (AMD EPYC).", "phono3py and FourPhonon, phonon Boltzmann transport with three-phonon scattering and randomly sampled four-phonon processes, after a fit of force constants to given forces (8 atoms, 1,125 three-phonon q-points): 2.0 min on 16 vCPUs (Intel Xeon).", "Together these used 4.0 vCPU-hours."]}}